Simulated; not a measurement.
{"property": "binding energies and charge levels of a defect pair", "host": "bixbyite In₂O₃", "formula": "In2O3", "space_group": "Ia-3", "defect": "Ge on a site of In next to N on a site of O", "symbol": "Ge_In–N_O", "method": "The defects' values and the gaps are calculated by DFT, and not measured. The main ones are the hybrid HSE06's, with PBE0's and r²SCAN's beside them where those were obtained. The program is the DFT code, a plane-wave PAW code, at 420 eV, with one mean-value k-point in each supercell. In every functional the cell is held at r²SCAN's lattice, and the host's sites and the distances between them are r²SCAN's. At each charge r²SCAN relaxed many starts in the small cell (sites, bonds made or broken, spins and random moves), and the best of those in the main cell. HSE06 then relaxed the best few at the charges that might be stable, with further starts where a carrier might settle on one atom. PBE0, whose gap is wider, relaxed HSE06's lowest states again. Charged cells have Kumagai and Oba's correction (Phys. Rev. B 89, 195205), by our own code, with the static permittivity. Band edges are the perfect crystal's in the same functional, a hybrid's from a coarse mesh plus r²SCAN's change to a fine one, and they aren't shifted to the measured gap. As a check of the size, r²SCAN's lowest structures were relaxed again in the large cell. There is no spin–orbit coupling, dispersion term or vibrational energy. Each run's spin is collinear and fixed. Open shells with no net spin were tried only on dangling bonds in a covalent crystal, or where some moments had turned over by themselves. Holes on separate anions were mostly tried only with parallel spins, so their net spin is undecided.", "known_error": "Against 60 measured levels of pairs, most of them in Si and none a deep one in an oxide, this method's HSE06 missed by 0.09 eV on average and by at most 0.42, so close levels or spins may be in the wrong order, and 14 of the 60 came out metastable or at or beyond a band's edge. Against 18 measured binding energies HSE06 missed by 0.21 eV on average and by at most 0.74, nearly always binding too strongly. Other functionals' values weren't checked against measurements. Levels in wide-gap oxides and nitrides are probably less sure, since they move with the share of exact exchange. The large cell moved about 95% of r²SCAN's levels and bindings by 0.09 eV or less, though it tends to move a layered host's further. Searching 61 defects again, with three times the random moves, found a lower state in HSE06 for 5 of them, by 0.2 to 0.5 eV, and at 7 of 183 stable charges.", "definitions": "The two parts are nearest neighbours of their kinds of site, and an interstitial lies beside its partner or on an atom beside it. A binding energy is the separate parts' energy less the pair's, so it's positive where they attract. At a fixed charge the parts share it in the cheapest way that their counted states allow, which may leave a hole (h⁺) or an electron (e⁻) to the crystal. At a given Fermi level each has its own stable charge, and electrons come and go at that level. A neutral defect is the lowest of its neutral state and its charged ones with their carriers given to the crystal, at the band's edge or self-trapped. Each charge has the lowest sites, shape and spin that were found for it, so a level may join states on unlike sites. Levels are thermodynamic. Stable charges, structures and unlabelled values are HSE06's. A level at or just beyond an edge is of a localised state, and may lie inside the real gap, above all where HSE06's is too narrow. Another functional's values are for the same charges, from its own valence band, and may lie outside its own gap. They're left out where no such state was obtained in it, or its lowest isn't counted. A state isn't counted if a carrier has over 30% of its weight spread on the far half of the atoms, so shallow, hydrogen-like levels are missing, and such a donor or acceptor shows as charged across the gap. Nor is one in which the host breaks down at an extreme charge, by joining its anions with more holes than the parts bring or by further atoms leaving their sites, though most that have a milder charge's shape do count, as do most pairs with v_O at +2. Such states weren't searched in full. A state's energy is its cell's less the perfect cell's, with its electrons exchanged at the valence band's top and no reservoir for its atoms. Its nearest atoms are in Å from its middle. An atom's moment is the spin in its share of the cell, which can be a neighbour's dangling bond's. A small v is a vacancy.", "notes_with_values_in_HSE06_unless_they_name_another_method": ["Some of these results are doubtful; see the notes after them."], "band_gap_eV": {"HSE06": 2.6, "PBE0": 3.3, "r2SCAN": 1.66}, "binding_energies": {"at_fixed_charge": [{"reaction": "Ge_In(+1) + N_O(+4) → Ge_In–N_O(+5)", "binding_eV": {"HSE06": -0.92, "PBE0": -0.92, "r2SCAN": -1.05, "r2SCAN_in_the_large_cell": -1.06}}, {"reaction": "Ge_In(+1) + N_O(+2) → Ge_In–N_O(+3)", "binding_eV": {"HSE06": 0.42, "PBE0": 0.42, "r2SCAN": 0.28, "r2SCAN_in_the_large_cell": 0.24}}, {"reaction": "Ge_In(+1) + N_O(-1) → Ge_In–N_O(0)", "binding_eV": {"HSE06": 0.6, "PBE0": 0.6, "r2SCAN": 0.62, "r2SCAN_in_the_large_cell": 0.62}}], "by_fermi_level_in_HSE06": [{"fermi_level": "the host's own trapped hole's", "reaction": "Ge_In(+1) + N_O(+5) + e⁻ → Ge_In–N_O(+5)", "doubt": "Undecided, since in HSE06 it would move by +1.1 eV with the rearranged states that aren't counted.", "binding_eV": {"HSE06": -1.0}}, {"fermi_level": "mid-gap", "reaction": "Ge_In(+1) + N_O(+2) → Ge_In–N_O(+3)", "binding_eV": {"HSE06": 0.42}}, {"fermi_level": "the conduction band's bottom", "reaction": "Ge_In(+1) + N_O(-1) → Ge_In–N_O(0)", "binding_eV": {"HSE06": 0.6}}], "between_neutral_defects_in_HSE06": {"binding_eV": {"HSE06": 1.28}, "with_their_carriers_in_the_crystal": ["Ge_In(+1)"]}, "further_apart_in_r2SCAN": {"charge": 0, "about": "Some pairings beyond nearest neighbours, on the nearest pair's kinds of site, each relaxed once at its spin, with no search. A negative energy means that it's bound more strongly.", "pairings": [{"sites_apart_Å": 4.01, "energy_above_the_nearest_pair_eV": {"r2SCAN": 0.3}}, {"sites_apart_Å": 4.11, "energy_above_the_nearest_pair_eV": {"r2SCAN": 0.16}}, {"sites_apart_Å": 4.55, "energy_above_the_nearest_pair_eV": {"r2SCAN": 0.23}}]}}, "stable_charges_in_HSE06": [5, 3, 0], "charge_transition_levels": [{"transition": "(+5/+3)", "above_valence_band_eV": {"HSE06": 0.52, "PBE0": 0.9, "r2SCAN": -0.35, "r2SCAN_in_the_large_cell": -0.29}, "below_conduction_band_in_HSE06_eV": 2.08}, {"transition": "(+3/0)", "above_valence_band_eV": {"HSE06": 1.58, "PBE0": 1.96, "r2SCAN": 0.75, "r2SCAN_in_the_large_cell": 0.75}, "below_conduction_band_in_HSE06_eV": 1.03}], "levels_of_metastable_charges_between": [{"transition": "(+5/+4)", "above_valence_band_eV": {"HSE06": 0.7, "r2SCAN": -0.23}, "below_conduction_band_in_HSE06_eV": 1.9}, {"transition": "(+4/+3)", "above_valence_band_eV": {"HSE06": 0.34, "r2SCAN": -0.46}, "below_conduction_band_in_HSE06_eV": 2.27}, {"transition": "(+3/+2)", "above_valence_band_eV": {"HSE06": 1.58, "PBE0": 1.96, "r2SCAN": 0.75, "r2SCAN_in_the_large_cell": 0.75}, "below_conduction_band_in_HSE06_eV": 1.03}, {"transition": "(+2/+1)", "above_valence_band_eV": {"HSE06": 1.6, "PBE0": 1.98, "r2SCAN": 0.59, "r2SCAN_in_the_large_cell": 0.61}, "below_conduction_band_in_HSE06_eV": 1.0}, {"transition": "(+1/0)", "above_valence_band_eV": {"HSE06": 1.56, "PBE0": 1.95, "r2SCAN": 0.91, "r2SCAN_in_the_large_cell": 0.9}, "below_conduction_band_in_HSE06_eV": 1.04}], "parts_alone": {"Ge_In": {"stable_charges_in_HSE06": [1], "charge_transition_levels": []}, "N_O": {"stable_charges_in_HSE06": [5, 4, 3, 2, 0, -1], "charge_transition_levels": [{"transition": "(+5/+4)", "above_valence_band_eV": {"HSE06": 0.19, "PBE0": 0.56, "r2SCAN": -0.62, "r2SCAN_in_the_large_cell": -0.57}, "below_conduction_band_in_HSE06_eV": 2.41}, {"transition": "(+4/+3)", "above_valence_band_eV": {"HSE06": 1.11, "PBE0": 1.49, "r2SCAN": 0.17, "r2SCAN_in_the_large_cell": 0.19}, "below_conduction_band_in_HSE06_eV": 1.49}, {"transition": "(+3/+2)", "above_valence_band_eV": {"HSE06": 1.27, "PBE0": 1.65, "r2SCAN": 0.47, "r2SCAN_in_the_large_cell": 0.52}, "below_conduction_band_in_HSE06_eV": 1.34}, {"transition": "(+2/0)", "above_valence_band_eV": {"HSE06": 1.5, "PBE0": 1.88, "r2SCAN": 0.65, "r2SCAN_in_the_large_cell": 0.69}, "below_conduction_band_in_HSE06_eV": 1.11}, {"transition": "(0/-1)", "above_valence_band_eV": {"HSE06": 1.92, "PBE0": 2.31, "r2SCAN": 1.28, "r2SCAN_in_the_large_cell": 1.28}, "below_conduction_band_in_HSE06_eV": 0.68}], "levels_of_metastable_charges_between": [{"transition": "(+2/+1)", "above_valence_band_eV": {"HSE06": 1.53, "PBE0": 1.92, "r2SCAN": 0.76, "r2SCAN_in_the_large_cell": 0.79}, "below_conduction_band_in_HSE06_eV": 1.07}, {"transition": "(+1/0)", "above_valence_band_eV": {"HSE06": 1.46, "PBE0": 1.84, "r2SCAN": 0.54, "r2SCAN_in_the_large_cell": 0.58}, "below_conduction_band_in_HSE06_eV": 1.14}]}}, "states": [{"method": "HSE06", "charge": 5, "stable_for_fermi_levels_eV": [0.0, 0.52], "net_spin_μB": 1, "structure": "One O lies between the sites, with 1 N at 1.33 Å, 3 O at 2.17 to 2.73 Å and 3 In at 2.23 to 2.62 Å. One Ge lies 0.53 Å from a 6-fold site of In, with 5 O at 1.82 to 1.89 Å. One N lies between the sites, with 2 O at 1.33 to 1.34 Å. A 4-fold site of O is empty, 1.21 Å from the O, 4.77 Å from the Ge and 2.49 Å from the N. A 4-fold site of O is empty, 2.28 Å from the O, 2.59 Å from the Ge and 1.16 Å from the N. The two empty sites are 3.30 Å apart. Of the host's other atoms, these have drawn apart: In–O from 2.18 to 2.94 Å and In–O from 2.23 to 3.04 Å. Its largest moments, in μB, are 0.63 on N, 0.20 on O and 0.11 on O.", "energy_eV": {"HSE06": 1485.082}, "of_which_Kumagai_Oba_correction_eV": 3.241, "nearest_atoms": ["O 0.91 0.18 0.61", "Ge -2.47 -0.82 -0.10", "N 0.05 -0.26 -0.31", "O -0.68 -1.25 0.23", "O -3.12 -2.13 1.00", "O -2.92 0.55 -1.22", "O -2.72 -1.97 -1.56", "O -2.69 0.41 1.31", "In 1.09 2.09 -0.54", "In 1.01 -0.83 2.59", "In 1.07 -0.78 -2.75", "In -1.63 1.50 -2.76", "In 3.18 -0.83 -0.20", "In 3.68 1.58 2.58", "O 4.43 0.30 1.02", "O 2.31 0.66 -1.60", "O -0.02 0.65 -3.87", "O -0.47 2.87 -1.69", "O 2.34 0.28 3.71", "O 2.23 -2.07 1.38", "O 0.08 2.92 1.06", "O 1.95 -2.18 -1.37"], "next_state_found": {"method": "HSE06", "higher_by_eV": {"HSE06": 0.12}, "net_spin_μB": 1, "structure": "One O lies between the sites, with 1 N at 1.30 Å, 2 O at 2.15 to 2.77 Å and 2 In at 2.26 to 2.43 Å. One N lies between the sites, with 2 O at 1.30 to 1.31 Å and 1 Ge at 1.96 Å. One Ge lies 0.56 Å from a 6-fold site of In, with 4 O at 1.82 to 1.89 Å and 1 N at 1.96 Å. A 4-fold site of O is empty, 1.86 Å from the O, 3.01 Å from the N and 4.78 Å from the Ge. A 4-fold site of O is empty, 1.89 Å from the O, 1.69 Å from the N and 2.56 Å from the Ge. The two empty sites are 3.30 Å apart. Its largest moments, in μB, are 0.51 on N, 0.24 on O and 0.14 on O."}}, {"method": "HSE06", "charge": 4, "stable_for_fermi_levels_eV": null, "net_spin_μB": 0, "structure": "One Ge lies 0.65 Å from a 6-fold site of In, with 3 O at 1.74 to 1.78 Å and 1 N at 1.85 Å. One N lies between the sites, with 2 O at 1.43 Å and 1 Ge at 1.85 Å. A 4-fold site of O is empty, 2.61 Å from the Ge and 1.91 Å from the N. Those two atoms are 1.85 Å apart.", "energy_eV": {"HSE06": 1485.786}, "of_which_Kumagai_Oba_correction_eV": 2.08}, {"method": "HSE06", "charge": 3, "stable_for_fermi_levels_eV": [0.52, 1.58], "net_spin_μB": 1, "structure": "One Ge lies 0.48 Å from a 6-fold site of In, with 4 O at 1.83 to 1.93 Å and 1 N at 1.87 Å. One N lies between the sites, with 1 O at 1.34 Å and 1 Ge at 1.87 Å. A 4-fold site of O is empty, 2.48 Å from the Ge and 1.33 Å from the N. Those two atoms are 1.87 Å apart. Its largest moments, in μB, are 0.69 on N and 0.23 on O.", "energy_eV": {"HSE06": 1486.121}, "of_which_Kumagai_Oba_correction_eV": 1.127, "nearest_atoms": ["Ge -1.30 0.33 -0.39", "N 0.57 0.29 -0.29", "O 0.94 1.11 -1.28", "O -1.93 -0.99 0.71", "O -1.93 1.65 -1.51", "O -1.60 -0.88 -1.86", "O -1.62 1.57 1.05", "In 2.14 0.43 2.13", "In -0.53 -1.91 2.21", "In 2.19 -2.27 -0.20", "O 0.66 -3.16 1.05", "O 1.08 -1.02 3.30", "O 3.36 -0.98 1.09"], "next_state_found": {"method": "HSE06", "higher_by_eV": {"HSE06": 0.55}, "net_spin_μB": 1, "structure": "One Ge lies 0.46 Å from a 6-fold site of In, with 4 O at 1.77 to 2.13 Å and 1 N at 1.87 Å. One N lies between the sites, with 1 O at 1.37 Å, 1 Ge at 1.87 Å and 1 In at 2.28 Å. A 4-fold site of O is empty, 2.63 Å from the Ge and 1.38 Å from the N. Those two atoms are 1.87 Å apart. Its largest moments, in μB, are 0.73 on N and 0.20 on O."}}, {"method": "HSE06", "charge": 2, "stable_for_fermi_levels_eV": null, "net_spin_μB": 0, "structure": "One Ge lies 0.32 Å from a 6-fold site of In, with 1 N at 1.84 Å and 4 O at 1.86 to 1.97 Å. One N lies between the sites, with 1 O at 1.49 Å, 1 Ge at 1.84 Å and 1 In at 2.51 Å. A 4-fold site of O is empty, 2.29 Å from the Ge and 1.05 Å from the N. Those two atoms are 1.84 Å apart.", "energy_eV": {"HSE06": 1487.697}, "of_which_Kumagai_Oba_correction_eV": 0.476}, {"method": "HSE06", "charge": 1, "stable_for_fermi_levels_eV": null, "net_spin_μB": 1, "structure": "One Ge lies on a 6-fold site of In, with 5 O at 1.92 to 1.99 Å and 1 N at 1.96 Å. One N lies 0.31 Å from a 4-fold site of O, with 1 Ge at 1.96 Å, 3 In at 2.21 to 2.50 Å and 4 O at 2.63 to 2.86 Å. Those two atoms are 1.96 Å apart. Its largest moments, in μB, are 0.83 on N.", "energy_eV": {"HSE06": 1489.296}, "of_which_Kumagai_Oba_correction_eV": 0.095}, {"method": "HSE06", "charge": 0, "stable_for_fermi_levels_eV": [1.58, 2.6], "net_spin_μB": 0, "structure": "One N lies on a 4-fold site of O, with 1 Ge at 1.92 Å, 3 In at 2.15 to 2.19 Å and 2 O at 2.68 to 2.69 Å. One Ge lies on a 6-fold site of In, with 1 N at 1.92 Å and 5 O at 1.98 to 2.01 Å. Those two atoms are 1.92 Å apart.", "energy_eV": {"HSE06": 1490.855}, "of_which_Kumagai_Oba_correction_eV": 0, "nearest_atoms": ["N 0.41 -0.62 -0.61", "Ge -0.41 0.62 0.61", "O 0.83 1.98 -0.11", "O 0.79 -0.13 2.01", "O -1.71 1.48 -0.63", "O -1.74 -0.61 1.47", "O -1.24 1.92 1.90", "In -0.45 -1.83 -2.17", "In 1.70 0.64 -1.85", "In 2.03 -1.49 0.58", "O 0.98 -0.68 -3.49", "O 3.33 -0.29 -0.80", "O -1.43 -3.05 -0.68"], "next_state_found": {"method": "HSE06", "higher_by_eV": {"HSE06": 0.1}, "net_spin_μB": 0, "structure": "One N lies 0.31 Å from a 4-fold site of O, with 1 Ge at 1.88 Å, 3 In at 2.20 to 2.23 Å and 2 O at 2.75 to 2.78 Å. One Ge lies on a 6-fold site of In, with 4 O at 1.87 to 2.40 Å and 1 N at 1.88 Å. Those two atoms are 1.88 Å apart."}}], "search": {"charges_tried": [-2, -1, 0, 1, 2, 3, 4, 5, 6, 7, 8], "r2SCAN_relaxations_in_the_small_cell": 652, "r2SCAN_relaxations_in_the_main_cell": 76, "HSE06_relaxations": 40}, "host_crystal": {"lattice": "relaxed in r²SCAN", "primitive_cell_Å": ["5.0785 5.0785 5.0785", "5.0785 -5.0785 -5.0785", "-5.0785 5.0785 -5.0785"], "atoms_Å": ["In 0.0000 0.0000 0.0000", "In 0.0000 5.0785 0.0000", "In 0.0000 0.0000 -5.0785", "In 5.0785 0.0000 0.0000", "In -2.1945 5.0785 -2.5393", "In 7.2731 0.0000 -2.5393", "In 2.1945 0.0000 -2.5393", "In 2.8840 5.0785 -2.5393", "In 2.5393 2.8840 0.0000", "In 2.5393 2.1945 -5.0785", "In 7.6178 2.1945 0.0000", "In -2.5393 2.8840 -5.0785", "In 0.0000 2.5393 -7.2731", "In 5.0785 2.5393 2.1945", "In 5.0785 2.5393 -2.8840", "In 0.0000 2.5393 -2.1945", "O 0.9685 1.4232 -3.7361", "O 4.1100 3.6553 -1.3424", "O -0.9685 3.6553 -3.7361", "O 6.0471 1.4232 -1.3424", "O 0.9685 8.7339 -1.3424", "O 4.1100 -3.6553 -3.7361", "O -0.9685 6.5017 -1.3424", "O 6.0471 -1.4232 -3.7361", "O 1.3424 6.0471 -3.6553", "O 3.7361 -0.9685 -1.4232", "O 1.3424 4.1100 -1.4232", "O 3.7361 0.9685 -3.6553", "O 3.7361 6.0471 3.6553", "O 1.3424 -0.9685 -8.7339", "O 3.7361 4.1100 1.4232", "O 1.3424 0.9685 -6.5017", "O 1.4232 6.4210 0.9685", "O 3.6553 -1.3424 -6.0471", "O 3.6553 6.4210 -0.9685", "O 1.4232 -1.3424 -4.1100", "O 3.6553 3.7361 -4.1100", "O 1.4232 1.3424 -0.9685", "O 1.4232 3.7361 -6.0471", "O 3.6553 1.3424 0.9685"], "static_permittivity_in_r2SCAN_xx_yy_zz": [10.5, 10.5, 10.5], "supercells": {"small": {"atoms": 80, "nearest_image_Å": 10.2}, "main": {"atoms": 160, "nearest_image_Å": 14.4, "matrix": [[-1, 1, 0], [-1, -1, -2], [-1, -2, -1]], "k_point": [-0.02, 0.52, -0.25]}, "large": {"atoms": 320, "nearest_image_Å": 17.6}}}, "notes_on_the_results": {"notes_with_values_in_HSE06_unless_they_name_another_method": ["Ge_In–N_O(+5) has more of the host's atoms off their sites than at 0, so its further carriers may be held by the rearranged host as much as by the defect.", "Ge_In–N_O(+5) has a charge correction of 3.2 eV, so its energy is less sure.", "Ge_In–N_O(+5) fits a point charge poorly, so its correction may be off by 0.2 eV, by a rough estimate.", "Ge_In–N_O(+6) has a state in which atoms of the host have joined or left their sites, which isn't counted, whether the host or a guest holds the further holes. It would lie under the less positive charges for a Fermi level below 0.74 eV.", "N_O(+5) has a charge correction of 3.5 eV, so its energy is less sure.", "N_O(+5) fits a point charge poorly, so its correction may be off by 0.2 eV, by a rough estimate.", "In HSE06 the host traps a hole by itself, 0.11 eV from the band's edge, so a further one that a defect holds no more than 0.05 eV deeper isn't counted."]}, "run_times": ["search of many r²SCAN relaxations, four at a time, in the small cell, 14 runs (80 atoms): 515 to 2,703 s each on 16 vCPUs (AMD EPYC, Intel Xeon).", "r²SCAN relaxation, in the main cell, 80 runs: 64 to 493 s each on 8 vCPUs (AMD EPYC, Intel Xeon).", "HSE06 band edges, in the primitive cell (40 atoms): 15 s on 32 vCPUs (AMD EPYC).", "r²SCAN band edges, in the primitive cell, 2 runs (40 atoms): 7 to 12 s each on 32 vCPUs (AMD EPYC).", "HSE06 relaxation, in the main cell, 41 runs: 6 to 22 s each on one H100.", "r²SCAN relaxation, in the large cell: 54 s on 32 vCPUs (AMD EPYC).", "r²SCAN relaxation, in the large cell, 6 runs: 6 to 15 s each on one H100.", "PBE0 relaxation, in the main cell, 7 runs: 6 to 11 s each on one H100.", "PBE0 band edges, in the primitive cell (40 atoms): 12 s on 32 vCPUs (AMD EPYC)."]}